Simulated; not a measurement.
{"formula": "ZnGeAs2", "space_group": "P-4m2", "property": "Seebeck coefficient against doping and temperature", "of": {"carriers": "holes"}, "method": {"name": "Boltzmann equation at a constant relaxation time, on r²SCAN's bands with spin–orbit coupling", "program": "The DFT code and BoltzTraP2 26.3.1", "known_error": "In our tests on six undoped semimetals at 300 K, it had the wrong sign in four, and missed the measured coefficients by 9 to 177 μV/K. In later tests with the DFT code on ScAs and WSi₂, whose bands overlap by over 1 eV, it had the right signs, and missed their small coefficients by up to 7 μV/K. Our only test on a doped crystal whose bands overlap by over 0.1 eV in r²SCAN was Cu₃SbSe₄, which is really a semiconductor, and there it missed measured coefficients by up to 340 μV/K."}, "notes": ["BoltzTraP2 interpolated the bands from 604 k-points that symmetry leaves distinct, and misses further points near the edges by about 1 meV.", "Each mass is that of one parabolic band with as many holes and the same conductivity or Seebeck coefficient. Those are of the holes alone, and count the undoped crystal's own among them.", "The values without an axis are for grains of all orientations side by side.", "While one sign of carrier conducts, the coefficient depends on how the relaxation time changes with energy, and not on its length. The second set of values has scattering in proportion to the density of states, which in doped crystals missed measurements by more, nearly always falling short, and sometimes had the wrong sign. Among undoped semimetals it had the measured sign in CoSi, NbP, NbAs, TaAs and ScAs, but on r²SCAN's bands not in Fe₂VAl.", "Doping only moves the Fermi level in the static crystal's bands, which is crude at 10²¹ per cm³. Phonon drag and polarons are left out, and whether the crystal can be so doped or so heated isn't calculated."], "caution": "Some of these results are doubtful; see the notes after them.", "values": {"net_doping_per_cm3": [1e+18, 1e+19, 1e+20, 1e+21], "seebeck_coefficient_microvolt_per_K": {"300 K": [1, 6, 38, 36], "600 K": [-7, 0, 55, 70], "900 K": [-12, -6, 51, 101]}, "seebeck_coefficient_with_scattering_by_density_of_states_microvolt_per_K": {"300 K": [-65, -61, -13, 13], "600 K": [-74, -75, -56, 23], "900 K": [-69, -70, -68, 23]}, "seebeck_coefficient_by_axis_microvolt_per_K": {"a": {"300 K": [1, 6, 37, 35], "600 K": [-10, -3, 52, 70], "900 K": [-17, -11, 46, 103]}, "c": {"300 K": [1, 6, 41, 36], "600 K": [1, 8, 64, 70], "900 K": [2, 9, 66, 97]}}, "conductivity_over_relaxation_time_1e18_per_ohm_m_s": {"300 K": [9.3, 9.3, 11, 60], "600 K": [12, 12, 13, 60], "900 K": [16, 16, 17, 59]}, "conductivity_over_relaxation_time_by_axis_1e18_per_ohm_m_s": {"a": {"300 K": [10, 10, 12, 62], "600 K": [13, 13, 14, 61], "900 K": [17, 17, 18, 61]}, "c": {"300 K": [7.7, 7.7, 9.3, 57], "600 K": [9.8, 9.8, 11, 56], "900 K": [13, 13, 14, 54]}}, "undoped_seebeck_coefficient_microvolt_per_K": {"300 K": 0, "600 K": -7, "900 K": -12}, "undoped_seebeck_coefficient_with_scattering_by_density_of_states_microvolt_per_K": {"300 K": -66, "600 K": -74, "900 K": -69}, "undoped_seebeck_coefficient_by_axis_microvolt_per_K": {"a": {"300 K": 0, "600 K": -10, "900 K": -18}, "c": {"300 K": 0, "600 K": 0, "900 K": 2}}, "undoped_conductivity_over_relaxation_time_1e18_per_ohm_m_s": {"300 K": 9.3, "600 K": 12, "900 K": 16}, "undoped_conductivity_over_relaxation_time_by_axis_1e18_per_ohm_m_s": {"a": {"300 K": 10, "600 K": 13, "900 K": 17}, "c": {"300 K": 7.7, "600 K": 9.8, "900 K": 13}}, "undoped_carriers_of_each_sign_per_cm3": {"300 K": 3.8e+19, "600 K": 5.2e+19, "900 K": 7.5e+19}, "fermi_level_below_the_valence_band_top_eV": {"300 K": [0.08, 0.08, 0.15, 0.41], "600 K": [0.06, 0.07, 0.13, 0.4], "900 K": [0.04, 0.04, 0.1, 0.38]}, "conductivity_mass_in_electron_masses": {"300 K": [0.38, 0.38, 0.4, 0.47], "600 K": [0.4, 0.4, 0.42, 0.47], "900 K": [0.43, 0.43, 0.43, 0.48]}, "seebeck_mass_in_electron_masses": {"300 K": [0.66, 0.67, 0.75, 1.2], "600 K": [0.78, 0.78, 0.85, 1.2], "900 K": [0.91, 0.92, 0.96, 1.3]}, "highest_power_factor_over_relaxation_time_1e10_W_per_m_K2_s": {"300 K": 7.6, "600 K": 29, "900 K": 60}, "doping_at_that_power_factor_per_cm3": {"300 K": 1e+21, "600 K": 1e+21, "900 K": 1e+21}, "seebeck_coefficient_at_that_power_factor_microvolt_per_K": {"300 K": 36, "600 K": 70, "900 K": 101}, "overlap_of_these_bands_eV": 0.24}, "structure": {"cell": {"a": 3.98, "c": 5.685}, "sites": [["Zn", "1a", 0, 0, 0], ["Ge", "1c", 0.5, 0.5, 0.5], ["As", "2g", 0, 0.5, 0.2435]], "relaxed_in": "r²SCAN", "starting_structure": "a calculated one from the Materials Project"}, "ground_state": {"method": "r²SCAN", "program": "dft", "energy_above_hull_meV_per_atom": 27, "magnetic_order": "none"}, "notes_on_the_results": {"notes": ["The undoped crystal's own electrons and holes change the coefficient by 10 μV/K or more up to 10²⁰ per cm³ at 300 K, up to 10²⁰ at 600 K and up to 10²⁰ at 900 K, and the second set's often at heavier doping and lower temperature too. Those values, of which some even have their sign reversed, hang on the overlap, and on giving electrons and holes the same relaxation time. r²SCAN can close a real gap.", "The bands have an overlap of 0.24 eV, against an overlap of 0.18 eV without spin–orbit coupling. A narrow gap or an overlap can change much with the method, and these results with it.", "Within 0.3 eV of their top, the valence bands have maxima at a point near k = (0, 0, 0.04) (2 valleys) and at a point near k = (0, 0, 0.03) (2 valleys, 0.19 eV lower). Here k is in the reciprocal axes of the conventional cell. Valleys with a barrier of under 15 meV between them count as one.", "If the real crystal has a gap, even HSE06 may leave it too narrow or closed, since the structure was relaxed without one, which can move the bonds that set it.", "The undoped values hang on the overlap, and the coefficient above all on the assumption that electrons and holes have the same relaxation time.", "The highest power factor is sought among the dopings of 10¹⁷ to 10²¹ per cm³ that give the coefficient the carriers' own sign, and leave the Fermi level within 0.5 eV of the overlap. At 300, 600 and 900 K it is still rising at one of those limits. At 300 and 600 K its coefficient is under 100 μV/K in size, so the carriers' own conduction of heat would leave a poor thermoelectric.", "The remaining notes are on the crystal's structure and ground state.", "The crystal lies 27 meV per atom above another structure of this formula, a measured one (COD 2310650) in space group I-42d.", "The ground state's bands, in r²SCAN, touch or overlap only slightly, and that functional can close a real gap."]}, "run_times": {"this_property": ["r²SCAN+SOC single point with band energies, 4 runs (4 atoms, 576 k-points): from 9 s (bands at 54 k-points) to 18 s (bands at 260 k-points) on 16 vCPUs (AMD EPYC), summing to 56 s.", "BoltzTraP2, band interpolation and Boltzmann transport (4 atoms, 10 bands, 604 irreducible k-points): 24 s on 4 vCPUs (Intel Xeon).", "BoltzTraP2, band interpolation and search for valleys (4 atoms, 10 bands, 604 irreducible k-points): 37 s on 4 vCPUs (Intel Xeon).", "Together these used 19 vCPU-minutes."]}}